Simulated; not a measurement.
{"formula": "SrLaInO4", "space_group": "Pca2_1", "property": "point defect", "of": {"defect": "Zr on La's site"}, "method": {"name": "HSE06 supercell at one k-point, with the atoms held where r²SCAN left them after a search in PBEsol, and corrected for its size", "program": "VASP 6.6.1, with our DFT code for the band gap and the permittivities, and pydefect 0.10.1 for the correction"}, "notes": ["Charges from +1 to −1 were calculated, in a supercell of 112 atoms whose images lie 11.9 Å apart. There, at one mean-value k-point, away from Γ, VASP relaxed eleven defect structures with PBEsol, and then, with r²SCAN, the best at each charge that the defect held. A relaxation stops, often at its first step in the second functional, once it is predicted to gain under 4 meV more in the first or 8 meV in the second, and that gain is counted. One that runs out of steps may have up to 50 meV left. The size correction (after Kumagai and Oba) uses a static permittivity of 17.6 to 17.9 by axis.", "Each charge's spin was chosen at a k-point that splits degenerate levels, and in PBEsol unless another came close there, so a higher one may be the true one. Only the nearest neighbours are listed, so longer bonds may be left out.", "The remaining notes are on the crystal's structure and ground state.", "The gap in r²SCAN is typically 20 to 30% too narrow, by our tests."], "caution": "Some of these results are doubtful; see the notes after them.", "values": {"host_band_gap_eV": 4.31, "stable_charges": [1, -1], "transition_levels": [{"charges": "+1/-1", "above_valence_band_eV": 3.99, "below_conduction_band_eV": 0.32}]}, "structure": {"cell": {"a": 12.557, "b": 5.945, "c": 5.86}, "sites": [["Sr", "4a", 0.1477, 0.2067, 0], ["La", "4a", 0.146, 0.6932, 0.4808], ["In", "4a", 0.0005, 0.2461, 0.4895], ["O", "4a", 0.0281, 0.46, 0.7804], ["O", "4a", 0.0324, 0.9511, 0.69], ["O", "4a", 0.1696, 0.3008, 0.4138], ["O", "4a", 0.1744, 0.7756, 0.0823]], "relaxed_in": "r²SCAN", "starting_structure": "a calculated one from the Materials Project"}, "ground_state": {"method": "r²SCAN", "program": "our DFT code", "energy_above_hull_meV_per_atom": 35, "magnetic_order": "none"}, "notes_on_the_results": {"notes": ["VASP then ran HSE06 on three of the defect's structures and on the perfect cell, with the atoms held. Those are the states that were stable in r²SCAN or might become so, with any other spin that lay lowest in PBEsol but that neither of the two could hold, and the hybrid hasn't tested any other charge. The valence-band top is the perfect cell's highest level, moved by r²SCAN's step from its k-point to the true top, and the gap of 4.3 eV is HSE06's by our DFT code.", "As the Fermi level rises through the gap, the defect's charge goes from +1 to −1. (+1/−1) lies 3.99 eV above the valence-band top and 0.32 eV below the conduction-band bottom. It takes more than one electron at once (negative U), and there the charge 0 lies 0.30 eV higher by a hydrogen-like estimate.", "Counting from the valence-band top, the study from r²SCAN's energies, in the same gap, has (+1/−1) at 4.00 eV.", "At a charge of +1, it has 6 O at 2.06 to 2.33 Å, where La had 6 O at 2.38 to 2.68 Å. At a charge of −1, it has 6 O at 1.92 to 2.37 Å, where La had 6 O at 2.38 to 2.68 Å, and lies 0.3 Å off the site, and one O atom has moved 1.0 Å towards the defect's site.", "Where Zr has a partly filled d or f shell, its levels are less sure, since its structures and spins come from semilocal functionals, and a hybrid too can misplace such a shell. At a charge of −1 the extra electrons spread widely from each of the search's usual starting structures that settled in PBEsol, whose conduction band lies too low. So four distorted starting structures were relaxed again at a k-point where that band lies 0.65 eV higher. The lowest structure that kept those electrons localised was relaxed in r²SCAN at the usual k-point, and kept them there too.", "HSE06 often makes so wide a gap too narrow, by a few tenths of an eV or, in the widest, by over 2 eV, so levels may lie further from one edge or both than is given, and one just inside the true gap may be missed."], "on_the_method": {"known_error": "Twenty donors' levels were 0.13 eV from measured ones on average, but the eight deeper than 0.1 eV were 0.3 off and the worst 1.2."}}, "run_times": {"this_property": ["Our DFT code, r²SCAN single point (28 atoms, 24 k-points): 27 s on 4 vCPUs (Intel Xeon 6975P-C).", "Our DFT code, HSE06 single point with band energies (28 atoms, 18 k-points, bands at 1 k-point): 2.5 min on 16 vCPUs (AMD EPYC).", "Our DFT code, r²SCAN single point with band energies (28 atoms, 75 k-points, bands at 4 k-points): 16 s on 4 vCPUs (AMD EPYC 9R05).", "Our DFT code, r²SCAN DFPT Γ-point phonons, permittivity and Born charges with their ground state (28 atoms, 24 k-points, further k-points of its own for the field's response): 7.1 min on 4 vCPUs (Intel Xeon 6975P-C).", "pydefect, finite-size charge corrections, 20 runs: 2 to 4 s each on 4 vCPUs, summing to 49 s.", "Its runs, timed or not, include those on the perfect crystal, and the semilocal search for the defect's structures."]}}